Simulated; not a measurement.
{"subject": "A step of wet etching: the Si–H bond of SiH(OH)₂–H, attacked in water by H₂O₂, as an oxidant, with 3 further water molecules", "context": "The molecule can be a dissolved product of etching. The etchant is met in peroxide baths. Clusters and etchants are crossed systematically, so this needn't be a workable etch, and one step's rate isn't a film's etch rate.", "cluster_smiles": "O[SiH:1](O)[H:2]", "etchant_smiles": "[OH:3][OH:4]", "numbered_atoms": "1 is the centre, 2 leaves it, and 3 or an atom like it attacks, and parts from 4. Protons on N, O, S and halogens are free to move, so the names are of the starting forms.", "total_charge": 0, "method": {"search": "A learned potential (OrbMol-v2), with a correction for the solvent that we fitted to DFT, searched at random for the complexes, intermediates and saddles, with protons passing directly or by way of the other molecules. It kept only paths on which the named etchant breaks the named bond, though a water may bind the centre too, and which leave the cluster's other bonds whole. So an attack by another of the molecules, on another bond or on a capping group may be faster. Most of that search ran on a quicker network that we taught to copy the potential, which then refined the lowest. All structures are closed shells, so no path by way of radicals, or of the solid's own electrons and holes, was searched.", "structures_and_vibrations": "B3LYP-D4 in PySCF, in a C-PCM continuum of water with SMD's radii (but at least 2 Å for metals), then converged the lowest candidates, followed each saddle downhill to both its ends by relaxations in short steps, and gave the vibrations, by differences of its forces. Its basis is def2-SVP on H to F, and def2-TZVP on heavier atoms without the main groups' f functions, with diffuse functions on N, chalcogens and halogens. Every structure, vibration and energy here is from DFT or beyond. ", "energies": "Final energies are single points by PySCF, in the def2-TZVPD basis with density fitting, in SMD's continuum of water at 25 °C, with SMD18's radii for Br and I and at least 2 Å for each metal. Elements past Kr have def2's scalar-relativistic core potentials, and there is no other relativity, no spin–orbit coupling and no counterpoise correction. The second continuum is C-PCM, with 1.2 times the van der Waals radii (1.32 Å for H, and at least 2.4 Å for metals) and no surface tensions. The values in a vacuum are on the same structures. There most ions with two or more negative charges don't bind their last electrons, which only the basis holds in. CCSD(T) is a composite estimate of its basis limit in a vacuum, with ωB97M-V's solvation energy added: Hartree–Fock in quadruple zeta, MP2's correlation extrapolated from triple and quadruple zeta (both by PySCF), and Psi4's DLPNO-CCSD(T) less its local MP2 in triple zeta, with its normal cut-offs, but for a tight one on pairs and looser ones on triples. The bases are jun-cc-pV(n+d)Z for H, B to F and Al to Cl, cc-pwCVnZ for the d block, and aug-cc-pwCVnZ less its highest diffuse shell for the heavier p block, with core potentials from Cu on. The d block's outer cores and the heavier p block's d shells are correlated, and other cores are frozen. On 14 small reactions of ours, the local approximation was 0.014 eV (0.6% of their mean size) from canonical CCSD(T) on average, and at most 0.04 eV (3%), and bound every complex a little too weakly.", "charges_and_bond_orders": "Charges, Wiberg's bond orders (both in intrinsic atomic orbitals) and frontier levels are ωB97M-V's in SMD. Atoms are numbered by their lines in that point's own structure, and angles are in degrees.", "free_energies": "A free energy adds to each method's energy the zero-point and thermal terms of a rigid rotor and harmonic oscillator, with Grimme's free-rotor entropy for soft modes, at 1 mol/L. Each state is the lowest arrangement that was found for it, with no symmetry number or entropy of conformers, so values are for one bond. Changes of conformer and of hydrogen bonds, the moves of protons away from an intermediate's centre or within the reactants' and products' complexes, and a metal's uptake of water are all taken to be fast.", "barriers_and_rates": "The barrier is the largest rise in free energy along the path, from the separate reactants, their complex, or any intermediate that is reached before that rise's top. B3LYP-D4, with estimated thermal terms, judges which minima off the path are so reached. But where such a minimum seemed deep enough to raise the barrier, and its way in lay within about 30 kJ/mol of that top, ωB97M-V at 25 °C settles it for all methods. Every method's barrier is along the path that is lowest by ωB97M-V, which needn't be its own lowest. Rates are Eyring's, with no tunnelling or recrossing. The continuum is that of pure water at 25 °C at every temperature, which is a rough stand-in for a hot or concentrated bath, and its own entropy is counted in the energy. Bringing molecules together costs a gas's entropy here, so a barrier from the separate reactants probably grows too fast with temperature, by roughly 15 kJ/mol in 100 K, and these rates give no reliable activation energy."}, "known_errors": "These calculations missed their check against measurements, in every method. On 31 measured rates of molecules in water, ωB97M-V's barriers are 13 kJ/mol (17%) off on average, which is over a hundredfold in rate. It orders 49 of 53 clearly different pairs of molecules' rates rightly, but its differences are about as far off as the measured ones are large. Against 19 etch rates of Si, Ge and their compounds, each taken as one site's barrier, it's 27 kJ/mol (30%) off, and orders only 16 of 21 clear pairs rightly, so it doesn't predict selectivities. Its 22 activation energies are 30 kJ/mol (51%) too low on average. No molecule tested an oxidation, fluoride's attack on Si, or any bond of Si or Ge but Si–O, and nothing tested HfO₂, ZrO₂, a low-k film or any III–V compound but AlN. For Si–Si and Si–H bonds, ωB97M-V's barriers are 4 kJ/mol (5%) off on average against five etch rates of silicon, in baths with no oxidant. In our oxidations by peroxides, ωB97M-V is on average 14 kJ/mol (about 12% of the barrier) above CCSD(T) at 100 highest saddles whose O–O is over 1.7 Å, by up to 49, but on average level with it at 292 shorter ones. So a barrier with a long O–O is probably too high, and its choice between two mechanisms with unlike O–O lengths is unreliable. The products' complex is the lowest oxidised form that was found, which may lie further steps beyond the last saddle. In our own tests, three new searches in place of the one, with an earlier and less thorough way of following them up, moved 102 barriers by 4 kJ/mol (6%) on average, 13 of them by over 10, and by at most 26. Converging and vibrating the structures again in a triple-zeta basis on every atom moved 21 smaller cases' barriers by 1.2 kJ/mol (1.4%) on average, and by at most 4. The forces leave out the grid's response. Adding it, on a finer grid, moved 34 structures' free energies by 0.3 kJ/mol on average (0.4% of a typical barrier), and by at most 3.", "separate_reactants": {"about": "The zero of every level is the cluster alone at 1 mol/L, and the etchant together with its waters at 1 mol/L, each in the continuum.", "cluster": {"centre": "Si2", "centre's_charge": 1.41, "centre's_neighbours": [{"atoms": "Si2–H5", "group": "H, which leaves", "length_ang": 1.48, "bond_order": 0.87, "charge": -0.22}, {"atoms": "Si2–O1", "group": "OH", "length_ang": 1.652, "bond_order": 0.76, "charge": -0.92, "hydrogen_bonds_accepted": 0, "angle_from_the_leaving_atom": 110}, {"atoms": "Si2–O3", "group": "OH", "length_ang": 1.651, "bond_order": 0.76, "charge": -0.92, "hydrogen_bonds_accepted": 0, "angle_from_the_leaving_atom": 110}, {"atoms": "Si2–H6", "group": "H", "length_ang": 1.472, "bond_order": 0.89, "charge": -0.19, "angle_from_the_leaving_atom": 114}], "highest_filled_eV": -11.205, "lowest_empty_eV": 0.909}, "etchant_with_its_waters": {"molecules": "H₂O₂ + 3 H₂O", "highest_filled_eV": -10.452}}, "mechanism": "oxidation in one step", "lowest_path_found": [{"point": "the reactants' complex", "molecules": "SiH₄O₂ + H₂O₂ + 3 H₂O", "free_energy_at_25_C_kJ_per_mol": {"ωB97M-V": 21.8, "PBE0-D3(BJ)": 17.4, "r²SCAN-D4": 14.4, "LC-ωPBE-D3(BJ)": 25.3, "CCSD(T)": 24.8, "ωB97M-V in C-PCM": 20.2}, "energy_without_thermal_terms_by_ωB97M-V_kJ_per_mol": -39.5, "centre": "Si2", "centre's_charge": 1.38, "centre's_neighbours": [{"atoms": "Si2–H4", "group": "H, which leaves", "length_ang": 1.48, "bond_order": 0.87, "charge": -0.21}, {"atoms": "Si2–O1", "group": "OH", "length_ang": 1.655, "bond_order": 0.75, "charge": -0.9, "hydrogen_bonds_accepted": 1, "angle_from_the_leaving_atom": 105}, {"atoms": "Si2–O3", "group": "OH", "length_ang": 1.642, "bond_order": 0.78, "charge": -0.94, "hydrogen_bonds_accepted": 0, "angle_from_the_leaving_atom": 112}, {"atoms": "Si2–H11", "group": "H", "length_ang": 1.48, "bond_order": 0.88, "charge": -0.2, "angle_from_the_leaving_atom": 111}]}, {"point": "saddle 1", "what": "Between the two ends of its descents, Si2–O6 forms, H4–O6 forms, Si2–H4 breaks and O5–O6 breaks.", "unstable_mode_per_cm": "467i", "that_mode_mostly_changes": ["H4–O6", "O5–O6"], "free_energy_at_25_C_kJ_per_mol": {"ωB97M-V": 115.8, "PBE0-D3(BJ)": 108.7, "r²SCAN-D4": 83.7, "LC-ωPBE-D3(BJ)": 131.8, "CCSD(T)": 121.0, "ωB97M-V in C-PCM": 127.4}, "energy_without_thermal_terms_by_ωB97M-V_kJ_per_mol": 68.6, "centre": "Si2", "centre's_charge": 1.39, "centre's_neighbours": [{"atoms": "Si2–H4", "group": "H, which leaves", "length_ang": 1.53, "bond_order": 0.68, "charge": -0.21}, {"atoms": "Si2–O1", "group": "OH", "length_ang": 1.669, "bond_order": 0.73, "charge": -0.93, "hydrogen_bonds_accepted": 0, "angle_from_the_leaving_atom": 121}, {"atoms": "Si2–O3", "group": "OH", "length_ang": 1.669, "bond_order": 0.72, "charge": -0.93, "hydrogen_bonds_accepted": 0, "angle_from_the_leaving_atom": 121}, {"atoms": "Si2–O6", "group": "O(O)", "length_ang": 1.927, "bond_order": 0.41, "charge": -0.51, "hydrogen_bonds_accepted": 1, "angle_from_the_leaving_atom": 63}, {"atoms": "Si2–H11", "group": "H", "length_ang": 1.509, "bond_order": 0.79, "charge": -0.28, "angle_from_the_leaving_atom": 96}], "other_changing_bonds": [{"atoms": "H4–O6", "length_ang": 1.846, "bond_order": 0.13}, {"atoms": "O5–O6", "length_ang": 1.594, "bond_order": 0.8}], "other_imaginary_modes_counted_as_real_per_cm": ["4i"]}, {"point": "the products' complex", "molecules": "SiH₄O₃ + 4 H₂O", "free_energy_at_25_C_kJ_per_mol": {"ωB97M-V": -437.7, "PBE0-D3(BJ)": -438.3, "r²SCAN-D4": -442.1, "LC-ωPBE-D3(BJ)": -437.6, "CCSD(T)": -445.5, "ωB97M-V in C-PCM": -441.2}, "energy_without_thermal_terms_by_ωB97M-V_kJ_per_mol": -497.4, "centre": "Si2", "centre's_charge": 1.68, "centre's_neighbours": [{"atoms": "Si2–H4", "group": "H(O), which leaves", "length_ang": 2.288, "bond_order": 0, "charge": 0.42}, {"atoms": "Si2–O1", "group": "OH", "length_ang": 1.627, "bond_order": 0.79, "charge": -0.95, "hydrogen_bonds_accepted": 0}, {"atoms": "Si2–O3", "group": "OH", "length_ang": 1.631, "bond_order": 0.8, "charge": -0.94, "hydrogen_bonds_accepted": 0}, {"atoms": "Si2–O5", "group": "OH", "length_ang": 1.665, "bond_order": 0.69, "charge": -0.9, "hydrogen_bonds_accepted": 1}, {"atoms": "Si2–H11", "group": "H", "length_ang": 1.471, "bond_order": 0.85, "charge": -0.22}]}], "barrier": {"at_25_C_kJ_per_mol": {"ωB97M-V": 115.8, "PBE0-D3(BJ)": 108.7, "r²SCAN-D4": 83.7, "LC-ωPBE-D3(BJ)": 131.8, "CCSD(T)": 121.0, "ωB97M-V in C-PCM": 127.4}, "range_over_the_methods_kJ_per_mol": 48.1, "that_range_as_percent_of_ωB97M-V's_barrier": 42, "by_ωB97M-V_it_runs": "from the separate reactants to saddle 1", "its_parts_by_ωB97M-V_kJ_per_mol": {"energy_in_a_vacuum": 118.5, "the_continuum": -49.9, "zero_point_energy": 2.0, "thermal_enthalpy": 0.0, "minus_T_times_entropy": 45.3}, "the_same_rise_by_the_structures'_B3LYP-D4_kJ_per_mol": 111.0}, "rates": [{"celsius": 25, "barrier_by_ωB97M-V_kJ_per_mol": 115.8, "log10_of_the_rate_per_second_with_1_mol_per_L_of_etchant": {"ωB97M-V": -7.5, "PBE0-D3(BJ)": -6.3, "r²SCAN-D4": -1.9, "LC-ωPBE-D3(BJ)": -10.3, "CCSD(T)": -8.4, "ωB97M-V in C-PCM": -9.5}, "log10_of_the_dilute_rate_constant_from_the_separate_reactants_by_ωB97M-V_L_per_mol_s": -7.5}, {"celsius": 80, "barrier_by_ωB97M-V_kJ_per_mol": 124.7, "log10_of_the_rate_per_second_with_1_mol_per_L_of_etchant": {"ωB97M-V": -5.6, "PBE0-D3(BJ)": -4.5, "r²SCAN-D4": -0.8, "LC-ωPBE-D3(BJ)": -7.9, "CCSD(T)": -6.4, "ωB97M-V in C-PCM": -7.3}}], "another_path": {"mechanism": "oxidation in several steps", "points": ["the reactants' complex", {"point": "saddle 2", "what": "Between the two ends of its descents, Si2–O6 forms, H14 moves from O6 to O9, H17 moves from O8 to O3 and H20 moves from O9 to O8.", "unstable_mode_per_cm": "569i", "that_mode_mostly_changes": ["O9–H20", "O8–H20"], "free_energy_at_25_C_kJ_per_mol": {"ωB97M-V": 82.5, "PBE0-D3(BJ)": 74.2, "r²SCAN-D4": 61.6, "LC-ωPBE-D3(BJ)": 82.2, "CCSD(T)": 93.5, "ωB97M-V in C-PCM": 86.0}, "energy_without_thermal_terms_by_ωB97M-V_kJ_per_mol": 30.8, "centre": "Si2", "centre's_charge": 1.36, "centre's_neighbours": [{"atoms": "Si2–H4", "group": "H, which leaves", "length_ang": 1.485, "bond_order": 0.84, "charge": -0.25}, {"atoms": "Si2–O1", "group": "OH", "length_ang": 1.771, "bond_order": 0.57, "charge": -0.92, "hydrogen_bonds_accepted": 1, "angle_from_the_leaving_atom": 92}, {"atoms": "Si2–O3", "group": "OH", "length_ang": 1.71, "bond_order": 0.64, "charge": -0.87, "hydrogen_bonds_accepted": 1, "angle_from_the_leaving_atom": 114}, {"atoms": "Si2–O6", "group": "O(O)", "length_ang": 1.863, "bond_order": 0.46, "charge": -0.52, "hydrogen_bonds_accepted": 1, "angle_from_the_leaving_atom": 89}, {"atoms": "Si2–H11", "group": "H", "length_ang": 1.496, "bond_order": 0.82, "charge": -0.25, "angle_from_the_leaving_atom": 129}], "other_changing_bonds": [{"atoms": "O3–H17", "length_ang": 1.543, "bond_order": 0.18}, {"atoms": "O6–H14", "length_ang": 1.537, "bond_order": 0.18}, {"atoms": "O8–H17", "length_ang": 1.027, "bond_order": 0.65}, {"atoms": "O8–H20", "length_ang": 1.184, "bond_order": 0.44}, {"atoms": "O9–H14", "length_ang": 1.029, "bond_order": 0.65}, {"atoms": "O9–H20", "length_ang": 1.237, "bond_order": 0.39}]}, {"point": "intermediate 1", "what": "an adduct", "molecules": "SiH₆O₄ + 3 H₂O", "free_energy_at_25_C_kJ_per_mol": {"ωB97M-V": 42.5, "PBE0-D3(BJ)": 42.0, "r²SCAN-D4": 36.5, "LC-ωPBE-D3(BJ)": 44.9, "CCSD(T)": 47.5, "ωB97M-V in C-PCM": 41.4}, "energy_without_thermal_terms_by_ωB97M-V_kJ_per_mol": -8.6, "centre": "Si2", "centre's_charge": 1.35, "centre's_neighbours": [{"atoms": "Si2–H4", "group": "H, which leaves", "length_ang": 1.479, "bond_order": 0.85, "charge": -0.23}, {"atoms": "Si2–O1", "group": "OH₂", "length_ang": 1.947, "bond_order": 0.38, "charge": -0.72, "hydrogen_bonds_accepted": 0, "angle_from_the_leaving_atom": 86}, {"atoms": "Si2–O3", "group": "OH", "length_ang": 1.69, "bond_order": 0.68, "charge": -0.89, "hydrogen_bonds_accepted": 1, "angle_from_the_leaving_atom": 115}, {"atoms": "Si2–O6", "group": "O(O)", "length_ang": 1.772, "bond_order": 0.56, "charge": -0.58, "hydrogen_bonds_accepted": 0, "angle_from_the_leaving_atom": 96}, {"atoms": "Si2–H11", "group": "H", "length_ang": 1.482, "bond_order": 0.84, "charge": -0.22, "angle_from_the_leaving_atom": 125}]}, {"point": "saddle 3", "what": "Between the two ends of its descents, H4–O6 forms, Si2–H4 breaks, O5–O6 breaks, H14 moves from O9 to O5 and H20 moves from O1 to O9.", "unstable_mode_per_cm": "701i", "that_mode_mostly_changes": ["H4–O6"], "free_energy_at_25_C_kJ_per_mol": {"ωB97M-V": 131.6, "PBE0-D3(BJ)": 105.8, "r²SCAN-D4": 65.7, "LC-ωPBE-D3(BJ)": 151.0, "CCSD(T)": 125.4, "ωB97M-V in C-PCM": 126.8}, "energy_without_thermal_terms_by_ωB97M-V_kJ_per_mol": 76.4, "centre": "Si2", "centre's_charge": 1.46, "centre's_neighbours": [{"atoms": "Si2–H4", "group": "H, which leaves", "length_ang": 1.598, "bond_order": 0.53, "charge": -0.15}, {"atoms": "Si2–O1", "group": "OH₂", "length_ang": 1.793, "bond_order": 0.48, "charge": -0.73, "hydrogen_bonds_accepted": 0, "angle_from_the_leaving_atom": 162}, {"atoms": "Si2–O3", "group": "OH", "length_ang": 1.665, "bond_order": 0.71, "charge": -0.92, "hydrogen_bonds_accepted": 0, "angle_from_the_leaving_atom": 97}, {"atoms": "Si2–O6", "group": "O(O)", "length_ang": 1.686, "bond_order": 0.7, "charge": -0.58, "hydrogen_bonds_accepted": 0, "angle_from_the_leaving_atom": 62}, {"atoms": "Si2–H11", "group": "H", "length_ang": 1.48, "bond_order": 0.82, "charge": -0.23, "angle_from_the_leaving_atom": 98}], "other_changing_bonds": [{"atoms": "H4–O6", "length_ang": 1.7, "bond_order": 0.23}, {"atoms": "O5–O6", "length_ang": 1.73, "bond_order": 0.67}]}, "the products' complex"], "barrier_at_25_C_kJ_per_mol": {"ωB97M-V": 131.6, "PBE0-D3(BJ)": 105.8, "r²SCAN-D4": 65.7, "LC-ωPBE-D3(BJ)": 151.0, "CCSD(T)": 125.4, "ωB97M-V in C-PCM": 126.8}}, "a_third_path": {"mechanism": "oxidation in several steps", "points": ["the reactants' complex", {"point": "saddle 4", "what": "Between the two ends of its descents, Si2–O6 forms, H14 moves from O6 to O9 and H20 moves from O9 to O8.", "unstable_mode_per_cm": "472i", "that_mode_mostly_changes": ["O8–H20", "O9–H20"], "free_energy_at_25_C_kJ_per_mol": {"ωB97M-V": 74.1, "PBE0-D3(BJ)": 66.6, "r²SCAN-D4": 55.5, "LC-ωPBE-D3(BJ)": 72.9, "CCSD(T)": 84.4, "ωB97M-V in C-PCM": 79.5}, "energy_without_thermal_terms_by_ωB97M-V_kJ_per_mol": 27.3, "note": "By ωB97M-V, with the thermal terms, it lies under a neighbouring minimum, and so is no barrier from that side.", "centre": "Si2", "centre's_charge": 1.36, "centre's_neighbours": [{"atoms": "Si2–H4", "group": "H, which leaves", "length_ang": 1.49, "bond_order": 0.82, "charge": -0.24}, {"atoms": "Si2–O1", "group": "OH", "length_ang": 1.742, "bond_order": 0.61, "charge": -0.96, "hydrogen_bonds_accepted": 0, "angle_from_the_leaving_atom": 92}, {"atoms": "Si2–O3", "group": "OH", "length_ang": 1.714, "bond_order": 0.64, "charge": -0.88, "hydrogen_bonds_accepted": 1, "angle_from_the_leaving_atom": 119}, {"atoms": "Si2–O6", "group": "O(O)", "length_ang": 1.896, "bond_order": 0.43, "charge": -0.51, "hydrogen_bonds_accepted": 1, "angle_from_the_leaving_atom": 80}, {"atoms": "Si2–H11", "group": "H", "length_ang": 1.489, "bond_order": 0.84, "charge": -0.25, "angle_from_the_leaving_atom": 126}], "other_changing_bonds": [{"atoms": "O6–H14", "length_ang": 1.47, "bond_order": 0.22}, {"atoms": "O8–H20", "length_ang": 1.268, "bond_order": 0.37}, {"atoms": "O9–H14", "length_ang": 1.05, "bond_order": 0.61}, {"atoms": "O9–H20", "length_ang": 1.158, "bond_order": 0.47}], "other_imaginary_modes_counted_as_real_per_cm": ["20i"]}, {"point": "intermediate 2", "what": "an adduct", "molecules": "SiH₅O₄⁻ + H₃O⁺ + 2 H₂O", "free_energy_at_25_C_kJ_per_mol": {"ωB97M-V": 80.8, "PBE0-D3(BJ)": 74.6, "r²SCAN-D4": 63.9, "LC-ωPBE-D3(BJ)": 83.6, "CCSD(T)": 90.6, "ωB97M-V in C-PCM": 84.5}, "energy_without_thermal_terms_by_ωB97M-V_kJ_per_mol": 16.7, "centre": "Si2", "centre's_charge": 1.37, "centre's_neighbours": [{"atoms": "Si2–H4", "group": "H, which leaves", "length_ang": 1.486, "bond_order": 0.84, "charge": -0.25}, {"atoms": "Si2–O1", "group": "OH", "length_ang": 1.748, "bond_order": 0.6, "charge": -0.97, "hydrogen_bonds_accepted": 0, "angle_from_the_leaving_atom": 91}, {"atoms": "Si2–O3", "group": "OH", "length_ang": 1.723, "bond_order": 0.61, "charge": -0.85, "hydrogen_bonds_accepted": 1, "angle_from_the_leaving_atom": 114}, {"atoms": "Si2–O6", "group": "O(O)", "length_ang": 1.854, "bond_order": 0.47, "charge": -0.53, "hydrogen_bonds_accepted": 1, "angle_from_the_leaving_atom": 89}, {"atoms": "Si2–H11", "group": "H", "length_ang": 1.498, "bond_order": 0.81, "charge": -0.26, "angle_from_the_leaving_atom": 129}]}, {"point": "saddle 5", "what": "Between the two ends of its descents, H4–O6 forms, Si2–H4 breaks, O5–O6 breaks, H15 moves from O7 to O8 and H17 moves from O8 to O5.", "unstable_mode_per_cm": "688i", "that_mode_mostly_changes": ["H4–O6", "O5–O6"], "free_energy_at_25_C_kJ_per_mol": {"ωB97M-V": 131.8, "PBE0-D3(BJ)": 104.1, "r²SCAN-D4": 63.8, "LC-ωPBE-D3(BJ)": 150.4, "CCSD(T)": 125.6, "ωB97M-V in C-PCM": 132.7}, "energy_without_thermal_terms_by_ωB97M-V_kJ_per_mol": 73.7, "centre": "Si2", "centre's_charge": 1.46, "centre's_neighbours": [{"atoms": "Si2–H4", "group": "H, which leaves", "length_ang": 1.615, "bond_order": 0.53, "charge": -0.18}, {"atoms": "Si2–O1", "group": "OH", "length_ang": 1.727, "bond_order": 0.58, "charge": -0.87, "hydrogen_bonds_accepted": 1, "angle_from_the_leaving_atom": 160}, {"atoms": "Si2–O3", "group": "OH", "length_ang": 1.692, "bond_order": 0.66, "charge": -0.89, "hydrogen_bonds_accepted": 1, "angle_from_the_leaving_atom": 93}, {"atoms": "Si2–O6", "group": "O(O)", "length_ang": 1.693, "bond_order": 0.68, "charge": -0.59, "hydrogen_bonds_accepted": 0, "angle_from_the_leaving_atom": 62}, {"atoms": "Si2–H11", "group": "H", "length_ang": 1.486, "bond_order": 0.82, "charge": -0.25, "angle_from_the_leaving_atom": 96}], "other_changing_bonds": [{"atoms": "H4–O6", "length_ang": 1.71, "bond_order": 0.22}, {"atoms": "O5–O6", "length_ang": 1.72, "bond_order": 0.68}, {"atoms": "O7–H15", "length_ang": 1.037, "bond_order": 0.63}, {"atoms": "O8–H15", "length_ang": 1.515, "bond_order": 0.2}]}, "the products' complex"], "barrier_at_25_C_kJ_per_mol": {"ωB97M-V": 131.8, "PBE0-D3(BJ)": 104.1, "r²SCAN-D4": 63.9, "LC-ωPBE-D3(BJ)": 150.4, "CCSD(T)": 125.6, "ωB97M-V in C-PCM": 132.7}}, "net_reaction": {"about": "That bond's reaction with the neutral reagent, between separate molecules in the continuum with no explicit water, each at 1 mol/L but for water, which is pure. The path's own products may differ from these, as by taking up water. Against eight measured equilibria, ωB97M-V's net reactions are 28 kJ/mol (109%) too favourable for the four in which HF replaces a borate's OH, and 6 (47%) off on average for the rest.", "smiles": "OO + O[SiH2]O >> O + O[SiH](O)O", "free_energy_at_25_C_kJ_per_mol": {"ωB97M-V": -448.9, "PBE0-D3(BJ)": -442.6, "r²SCAN-D4": -446.3, "LC-ωPBE-D3(BJ)": -449.0, "CCSD(T)": -460.8, "ωB97M-V in C-PCM": -446.6}, "energy_without_thermal_terms_by_ωB97M-V_kJ_per_mol": -466.2}, "other_saddles_or_held_points": {"about": "These are the structures' own B3LYP-D4 energies, with no thermal terms, above the reactants' complex. None is on the paths above.", "list": [{"between": ["the reactants' complex", "an adduct"], "is_a_saddle": true, "energy_kJ_per_mol": 46.9, "changing_bonds_ang": ["Si–O 2.26"]}, {"between": ["an adduct", "an adduct"], "is_a_saddle": true, "energy_kJ_per_mol": 95.7, "changing_bonds_ang": ["O–H 1.29", "O–H 1.03", "O–H 1.14", "O–H 1.52"]}]}, "starts_in_the_search": 8343, "series": ["Si–H, with H or OH on the centre, in which what changes is the number of OH groups on the centre", "SiH(OH)₂–H with each etchant"], "structures_ang": {"the separate cluster": ["O 0.505 1.329 0.428", "Si -0.413 0.095 -0.174", "O 0.487 -1.101 -0.873", "H 0.934 1.222 1.292", "H -1.244 -0.478 0.908", "H -1.193 0.689 -1.272", "H 0.925 -1.757 -0.309"], "the reactants' complex": ["O 1.415 -0.232 -1.163", "Si 1.047 1.265 -1.765", "O -0.488 1.717 -1.397", "H 2.060 2.166 -1.172", "O 1.440 -0.545 1.535", "O 1.361 0.826 1.977", "O -1.225 1.252 1.178", "O -0.407 -2.169 -1.382", "O -1.160 -1.488 1.189", "H 0.764 -0.972 -1.344", "H 1.112 1.281 -3.244", "H -0.799 1.623 -0.460", "H 1.554 -0.451 0.550", "H 0.415 1.064 1.792", "H -1.893 1.758 1.665", "H -1.492 0.305 1.231", "H -0.812 -2.017 -0.495", "H -1.110 -1.970 -2.020", "H -1.542 -2.101 1.835", "H -0.239 -1.310 1.490"], "saddle 1": ["O 0.045 1.080 2.252", "Si -1.129 0.109 1.572", "O -0.669 -1.464 1.251", "H -2.339 0.723 0.867", "O 0.502 0.683 -1.067", "O -0.853 0.738 -0.228", "O 0.854 -1.865 -1.135", "O -2.289 -0.813 -2.057", "O 2.062 2.048 0.462", "H 0.693 1.518 1.668", "H -1.839 -0.200 2.867", "H -0.215 -1.657 0.408", "H 0.742 -0.308 -1.117", "H 2.179 2.970 0.178", "H 0.478 -2.263 -1.937", "H 1.751 -2.229 -1.052", "H -2.299 -1.700 -1.669", "H -1.815 -0.264 -1.392", "H 1.185 1.185 -0.501", "H 2.956 1.708 0.631"], "the products' complex": ["O 2.116 0.390 0.706", "Si 1.630 -1.140 0.970", "O 0.355 -1.286 1.977", "H 0.937 -2.679 -0.574", "O 1.275 -1.771 -0.529", "O 0.081 -0.280 -2.524", "O -1.527 1.166 -0.913", "O -2.066 -0.438 1.232", "O 0.379 2.410 0.595", "H 1.460 1.143 0.674", "H 2.749 -1.880 1.575", "H -0.552 -0.979 1.691", "H -2.640 -1.170 0.960", "H 0.562 -0.816 -1.851", "H -0.980 0.669 -1.579", "H -2.218 1.626 -1.412", "H 0.764 0.258 -2.952", "H -1.956 0.121 0.423", "H -0.376 2.055 0.063", "H 0.005 2.599 1.469"], "saddle 2": ["O -1.145 0.190 -2.328", "Si 0.261 0.156 -1.250", "O -0.526 -0.634 0.046", "H 0.984 -0.771 -2.158", "O 2.418 -0.948 0.112", "O 1.812 0.329 -0.234", "O -2.918 -1.547 -1.224", "O -0.308 0.066 2.503", "O 1.680 1.367 2.095", "H -1.652 1.014 -2.281", "H 0.344 1.648 -1.178", "H -1.401 -1.010 -0.186", "H 3.241 -0.927 -0.406", "H 1.795 1.050 1.123", "H -2.380 -0.978 -1.829", "H -2.809 -2.449 -1.562", "H -0.468 -0.244 1.538", "H -1.074 0.606 2.761", "H 1.502 2.321 2.061", "H 0.644 0.762 2.394"], "intermediate 1": ["O 1.278 -0.474 -0.309", "Si 0.450 -0.028 1.396", "O -0.672 0.909 0.547", "H 0.123 -1.467 1.492", "O -1.442 -0.062 3.278", "O -0.080 0.398 3.032", "O 2.241 1.607 -1.674", "O -0.233 -1.928 -1.923", "O -2.238 -0.162 -1.445", "H 0.744 -1.037 -0.951", "H 1.756 0.581 1.737", "H -1.256 1.430 1.120", "H -1.299 -0.811 3.883", "H 1.645 0.300 -0.826", "H 1.643 2.368 -1.590", "H 3.088 1.920 -1.318", "H -1.044 -1.360 -1.864", "H 0.044 -1.890 -2.852", "H -3.023 -0.545 -1.025", "H -1.725 0.250 -0.707"], "saddle 3": ["O -0.933 0.879 -0.392", "Si 0.231 0.699 -1.744", "O 0.966 2.128 -1.310", "H 1.416 0.153 -2.667", "O 0.179 -1.752 -0.100", "O 0.864 -0.823 -1.389", "O -0.090 1.428 1.935", "O 1.511 -0.715 2.000", "O -2.438 -1.219 -0.212", "H -0.588 1.138 0.554", "H -0.816 0.781 -2.786", "H 1.808 2.313 -1.753", "H 0.538 -2.604 -0.401", "H -1.563 -1.677 -0.113", "H 0.560 0.684 2.076", "H 0.434 2.245 1.949", "H 1.402 -1.301 2.763", "H 1.051 -1.174 1.246", "H -2.896 -1.336 0.635", "H -1.635 0.153 -0.290"], "saddle 4": ["O 3.191 -0.463 1.612", "Si 2.088 0.413 0.588", "O 1.007 -0.883 0.288", "H 1.767 1.370 1.684", "O 0.579 1.114 -1.684", "O 0.856 1.531 -0.321", "O -2.947 -1.488 -1.563", "O -1.637 -0.668 0.641", "O -1.479 1.743 0.571", "H 3.775 -1.082 1.149", "H 3.046 0.649 -0.527", "H 1.331 -1.737 0.611", "H 0.262 0.198 -1.564", "H -0.481 1.762 0.243", "H -2.712 -0.949 -2.335", "H -2.730 -2.398 -1.825", "H -0.664 -0.850 0.508", "H -2.099 -0.989 -0.181", "H -1.500 2.126 1.464", "H -1.650 0.601 0.642"], "intermediate 2": ["O -0.479 0.167 -3.485", "Si 0.261 -0.165 -1.937", "O -1.180 0.042 -1.016", "H 0.535 -1.571 -2.332", "O 0.874 -1.668 0.316", "O 1.225 -0.436 -0.376", "O -0.819 -1.369 2.462", "O -1.294 0.905 1.359", "O 1.177 1.574 1.389", "H -0.615 1.108 -3.673", "H 1.172 1.024 -1.983", "H -1.965 0.205 -1.560", "H 1.725 -2.137 0.352", "H 1.321 0.845 0.720", "H -0.361 -1.310 3.315", "H -0.116 -1.559 1.795", "H -1.210 0.043 1.903", "H -1.308 0.574 0.372", "H 1.420 2.397 0.936", "H -0.364 1.331 1.444"], "saddle 5": ["O -1.524 0.155 -0.376", "Si -0.503 -0.028 -1.757", "O 0.233 1.472 -1.492", "H 0.706 -0.560 -2.685", "O -0.615 -2.415 -0.132", "O 0.152 -1.549 -1.406", "O -0.420 0.669 1.875", "O 0.711 -1.602 2.008", "O 1.159 2.443 0.896", "H -0.924 0.506 0.989", "H -1.528 0.011 -2.832", "H 0.934 1.678 -2.128", "H -0.412 -3.305 -0.465", "H 0.874 3.359 1.038", "H 0.110 -0.212 2.011", "H 0.247 1.406 1.635", "H 0.279 -1.989 1.187", "H 1.662 -1.573 1.817", "H 0.849 2.203 -0.014", "H -1.989 -0.672 -0.169"]}, "run_times": ["search by a learned potential (OrbMol-v2) plus a model of solvation, 2 runs (13 to 20 atoms): 121 to 1,249 s each on 16 vCPUs (AMD EPYC).", "convergence of saddles, with the descents to their ends, by B3LYP-D4 in C-PCM water, in PySCF, 9 runs (20 atoms): 75 to 450 s each on 8 vCPUs (AMD EPYC, Intel Xeon).", "relaxation of the lowest candidates by B3LYP-D4 in C-PCM water, in PySCF, 4 runs (20 atoms): 204 to 262 s each on 8 vCPUs (AMD EPYC).", "vibrations by B3LYP-D4 in C-PCM water, in PySCF, 9 runs (20 atoms): 210 to 478 s each on 16 vCPUs (AMD EPYC, Intel Xeon).", "def2-TZVPD single points in PySCF, in four functionals in SMD water, and in ωB97M-V also in C-PCM and a vacuum, 15 runs (3 to 20 atoms): 18 to 398 s each on 4 vCPUs (AMD EPYC, Intel Xeon).", "search by a learned potential (OrbMol-v2) plus a model of solvation, 4 runs (3 to 8 atoms): 10 to 155 s each on 4 vCPUs (AMD EPYC).", "relaxation of the lowest candidates by B3LYP-D4 in C-PCM water, in PySCF, 5 runs (3 to 13 atoms): 17 to 130 s each on 4 vCPUs (AMD EPYC).", "vibrations by B3LYP-D4 in C-PCM water, in PySCF, 5 runs (3 to 13 atoms): 7 to 184 s each on 4 vCPUs (AMD EPYC, Intel Xeon)."]}